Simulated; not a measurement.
{"formula": "BaCuCo2F8", "space_group": "P-1", "property": "effective masses", "method": {"name": "r²SCAN+U without spin–orbit coupling or phonons, as the bare bands' conductivity masses, averaged over each edge's carriers at 300 K", "program": "The DFT code and BoltzTraP2 26.3.1"}, "notes": ["A carrier's mass is the harmonic mean over directions.", "The distance to the next band is the least at one k-point, among the states within 0.1 eV of the edge.", "The moments are held in their order, which a real crystal may have lost at 300 K. Another order, even of nearly the same energy, can halve or double a heavy mass.", "Values are capped at 50 mₑ. A heavier mass is only rough, and the interpolation's noise can make it far too light.", "These masses can depend strongly on the U, and with the same U two codes differed by a quarter in one of our tests. Real carriers in such a crystal may hop as small polarons, which are left out.", "The remaining notes are on the crystal's structure and ground state.", "r²SCAN+U can choose the wrong magnetic order, or give one to a crystal that really has none."], "caution": "Some of these results are doubtful; see the notes after them.", "structure": {"cell": {"a": 4.56, "b": 5.133, "c": 7.534, "alpha": 94.64, "beta": 91.17, "gamma": 96.55}, "sites": [["Ba", "1a", 0, 0, 0], ["Cu", "1b", 0, 0, 0.5], ["Co", "2i", 0.4742, 0.5317, 0.6934], ["F", "2i", 0.1356, 0.2273, 0.3235], ["F", "2i", 0.1517, 0.2426, 0.7102], ["F", "2i", 0.3568, 0.717, 0.4836], ["F", "2i", 0.4392, 0.7282, 0.9227]], "relaxed_in": "r²SCAN+U (U = 2.3 eV on Co)", "starting_structure": "a calculated one from the Alexandria database"}, "values": {"electron_mass_mₑ": "over 50", "electron_masses_by_direction_mₑ": {"at 14° from [1−10]": "over 50", "at 19° from [111]": "over 50", "at 8° from [11−1]": "over 50"}, "electron_density_of_states_mass_mₑ": 32, "effective_density_of_conduction_states_at_300_K_per_cm3": 4.6e+21, "distance_to_the_next_conduction_band_of_its_spin_eV": 2.13, "hole_mass_mₑ": 21, "hole_masses_by_direction_mₑ": {"along [1−10]": 7.3, "at 8° from [110]": "over 50", "at 2° from the normal to the ab plane": "over 50"}, "hole_density_of_states_mass_mₑ": 18, "effective_density_of_valence_states_at_300_K_per_cm3": 1.9e+21, "distance_to_the_next_valence_band_of_its_spin_eV": 0.03}, "ground_state": {"method": "r²SCAN+U", "program": "dft", "energy_above_hull_meV_per_atom": 109, "magnetic_order": "antiferromagnetic"}, "notes_on_the_results": {"notes": ["Electrons: 860 mₑ at 14° from [1−10], 2300 at 19° from [111] and 2700 at 8° from [11−1], with a harmonic mean of 1500. Their density-of-states mass, with all bands and valleys, is 32.1 mₑ. At the edge's own wavevector, the next band of its spin lies 2.30 eV higher. Among the states within 0.1 eV of the edge, that vertical distance falls to about 2.13 eV.", "Holes: 7.26 mₑ along [1−10], 310 at 8° from [110] and 1700 at 2° from the normal to the ab plane, with a harmonic mean of 21.2. Their density-of-states mass, with all bands and valleys, is 18.2 mₑ. At the edge's own wavevector, the next band of its spin lies 0.21 eV lower. Among the states within 0.1 eV of the edge, that vertical distance falls to about 0.03 eV.", "The gap of these bands, 1.49 eV, is well under HSE06's, 3.47, but HSE06 can overstate the gaps of such compounds, so either may be the nearer.", "The magnetic cell is twice as large as the crystal's primitive cell. That folds the bands, so the next band can be the same one, brought from another wavevector.", "The remaining notes are on the crystal's structure and ground state.", "The crystal has moments on Cu, which has no U, and in our tests on such compounds the gap in r²SCAN+U was typically a third of HSE06's."], "on_the_method": {"known_error": "We have no test on magnets or on bands as narrow as its electrons' and holes', whose masses depend strongly on the functional and the U, and whose real carriers often hop as small polarons."}}, "run_times": {"this_property": ["r²SCAN+U single point with band energies, 5 runs (24 atoms, 128 k-points, spin-polarised): from 28 s (bands at 1 k-point) to 2.1 min (bands at 320 k-points) on 16 vCPUs (AMD EPYC), summing to 6.6 min.", "BoltzTraP2, band interpolation and Boltzmann transport (24 atoms, 12 bands, 253 irreducible k-points): 6 s on 4 vCPUs (AMD EPYC).", "Together these used 1.8 vCPU-hours."]}}